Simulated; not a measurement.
{"formula": "Ni2Ge", "space_group": "Pnma", "property": "phonon spectrum", "method": {"name": "harmonic phonons by finite displacements in r²SCAN", "program": "The DFT code for the forces and phonopy 4.13 for the interpolation, with our own scripts for the force constants and sums", "known_error": "In our tests on crystals that r²SCAN makes metals without moments, the entropy at 298 K was typically 2% from the measured one and at worst 13% too low (13 crystals), the highest optical frequency at Γ, without any longitudinal shift, typically 4% and at worst 14% (14), and the zone's boundary wasn't tested."}, "notes": ["The force constants are from frozen waves at 9 distinct wavevectors, on a superlattice that is at least 12 Å across.", "The electrons are smeared by 0.15 eV, which weakens any anomaly that comes from the Fermi surface.", "The sums over the modes are given whether or not the crystal survives to each temperature, and leave out anharmonicity, thermal expansion and the electrons' part.", "The k-points can move a metal's low modes far: in our tests a denser mesh raised one by half in one metal, and made a large imaginary one real in another.", "An instability that the Fermi surface causes between the calculated wavevectors could be missed, as could a weak one to a uniform strain.", "The Debye temperature is that of a Debye spectrum with the same mean frequency, and can lie far from the usual one, which rests on the sound waves.", "The dispersion's lines are in the reciprocal axes of the conventional cell, and run from Γ up to the wave that doubles the primitive cell. A point with * is interpolated, which is least sure for the lowest branches, and can make a real mode imaginary.", "Wavevectors q are in the reciprocal axes of the conventional cell."], "values": {"has_imaginary_modes": false, "highest_frequency_cm-1": 296, "optical_frequencies_at_gamma_cm-1": [82, 86, 96, 108, 125, 130, 134, 143, 149, 158, 159, 160, 161, 175, 176, 179, 189, 190, 203, 206, 214, 229, 229, 236, 236, 250, 260, 267, 268, 275, 279, 281, 294], "frequencies_at_zone_boundary_cm-1": {"q = (0, 0, 1/2)": [51, 51, 52, 52, 121, 121, 131, 131, 131, 131, 135, 135, 149, 149, 156, 156, 163, 163, 186, 186, 188, 188, 197, 197, 230, 230, 239, 239, 263, 263, 270, 270, 276, 276, 286, 286], "q = (1/2, 0, 0)": [53, 53, 74, 74, 91, 91, 110, 110, 119, 119, 147, 147, 155, 155, 166, 166, 169, 169, 201, 201, 202, 202, 213, 213, 220, 220, 240, 240, 256, 256, 268, 268, 279, 279, 282, 282], "q = (1/2, 1/2, 0)": [64, 64, 64, 64, 108, 108, 108, 108, 149, 149, 149, 149, 163, 163, 163, 163, 179, 179, 179, 179, 204, 204, 204, 204, 230, 230, 230, 230, 265, 265, 265, 265, 289, 289, 289, 289], "q = (1/2, 1/2, 1/2)": [64, 64, 64, 64, 117, 117, 117, 117, 141, 141, 141, 141, 161, 161, 161, 161, 174, 174, 174, 174, 202, 202, 202, 202, 232, 232, 232, 232, 267, 267, 267, 267, 289, 289, 289, 289], "q = (1/2, 0, 1/2)": [67, 67, 73, 73, 96, 96, 111, 111, 124, 124, 140, 140, 154, 154, 173, 173, 178, 178, 187, 187, 190, 190, 198, 198, 226, 226, 228, 228, 271, 271, 274, 274, 276, 276, 279, 279], "q = (0, 1/2, 0)": [99, 99, 103, 103, 112, 112, 117, 117, 136, 136, 139, 139, 143, 143, 144, 144, 171, 171, 175, 175, 196, 196, 217, 217, 222, 222, 235, 235, 264, 264, 264, 264, 291, 291, 294, 294], "q = (0, 1/2, 1/2)": [102, 102, 106, 106, 115, 115, 125, 125, 139, 139, 139, 139, 144, 144, 154, 154, 155, 155, 176, 176, 202, 202, 205, 205, 222, 222, 238, 238, 260, 260, 278, 278, 283, 283, 296, 296]}, "dispersion_cm-1": {"(ζ, 0, 0)": {"ζ = 0": [0, 0, 0, 82, 86, 96, 108, 125, 130, 134, 143, 149, 158, 159, 160, 161, 175, 176, 179, 189, 190, 203, 206, 214, 229, 229, 236, 236, 250, 260, 267, 268, 275, 279, 281, 294], "ζ = 1/4*": [31, 42, 65, 84, 85, 87, 101, 123, 124, 127, 142, 146, 151, 152, 157, 160, 180, 189, 190, 192, 195, 206, 208, 212, 221, 228, 237, 240, 252, 264, 265, 267, 274, 279, 282, 290], "ζ = 1/2": [53, 53, 74, 74, 91, 91, 110, 110, 119, 119, 147, 147, 155, 155, 166, 166, 169, 169, 201, 201, 202, 202, 213, 213, 220, 220, 240, 240, 256, 256, 268, 268, 279, 279, 282, 282]}, "(0, ζ, 0)": {"ζ = 0": [0, 0, 0, 82, 86, 96, 108, 125, 130, 134, 143, 149, 158, 159, 160, 161, 175, 176, 179, 189, 190, 203, 206, 214, 229, 229, 236, 236, 250, 260, 267, 268, 275, 279, 281, 294], "ζ = 1/4*": [55, 57, 97, 99, 101, 110, 117, 123, 123, 137, 141, 146, 147, 151, 153, 155, 163, 171, 177, 183, 189, 192, 216, 222, 228, 231, 234, 234, 244, 258, 267, 273, 286, 286, 289, 290], "ζ = 1/2": [99, 99, 103, 103, 112, 112, 117, 117, 136, 136, 139, 139, 143, 143, 144, 144, 171, 171, 175, 175, 196, 196, 217, 217, 222, 222, 235, 235, 264, 264, 264, 264, 291, 291, 294, 294]}, "(0, 0, ζ)": {"ζ = 0": [0, 0, 0, 82, 86, 96, 108, 125, 130, 134, 143, 149, 158, 159, 160, 161, 175, 176, 179, 189, 190, 203, 206, 214, 229, 229, 236, 236, 250, 260, 267, 268, 275, 279, 281, 294], "ζ = 1/4*": [26, 27, 63, 72, 76, 104, 121, 129, 131, 136, 144, 151, 151, 155, 156, 160, 171, 172, 178, 191, 192, 194, 200, 201, 228, 234, 238, 238, 257, 261, 265, 271, 277, 279, 280, 292], "ζ = 1/2": [51, 51, 52, 52, 121, 121, 131, 131, 131, 131, 135, 135, 149, 149, 156, 156, 163, 163, 186, 186, 188, 188, 197, 197, 230, 230, 239, 239, 263, 263, 270, 270, 276, 276, 286, 286]}}, "density_of_states": {"bin_width_cm-1": 20, "percent_of_modes": [0, 0, 3, 4, 6, 8, 7, 15, 10, 9, 8, 9, 2, 10, 10]}, "mean_frequency_cm-1": 182, "mean_frequency_by_element_cm-1": {"Ni": 178, "Ge": 189}, "debye_temperature_of_the_mean_frequency_K": 349, "widest_gap_cm-1": 0, "zero_point_energy_meV_per_atom": 33.8, "vibrational_free_energy_meV_per_atom": {"50 K": 33, "100 K": 30, "200 K": 14, "298 K": -14, "600 K": -141, "1000 K": -368}, "vibrational_entropy_J_per_K_mol_atoms": {"50 K": 2.5, "100 K": 9.5, "200 K": 22.3, "298 K": 31.2, "600 K": 48.0, "1000 K": 60.6}, "isochoric_heat_capacity_J_per_K_mol_atoms": {"50 K": 5.8, "100 K": 14.7, "200 K": 21.4, "298 K": 23.2, "600 K": 24.5, "1000 K": 24.8}, "isochoric_specific_heat_at_298_K_J_per_g_K": 0.367, "mean_on_site_force_constant_N_per_m": {"Ni": 123, "Ge": 178}, "rms_displacement_along_one_axis_at_298_K_Å": {"Ni": 0.086, "Ge": 0.081}, "rms_displacement_along_one_axis_at_0_K_Å": {"Ni": 0.044, "Ge": 0.04}, "rms_displacement_by_axis_at_298_K_Å": {"Ni": {"a": 0.091, "b": 0.083, "c": 0.083}, "Ge": {"a": 0.094, "b": 0.071, "c": 0.076}}}, "structure": {"cell": {"a": 5.096, "b": 3.788, "c": 7.183}, "sites": [["Ni", "4c", 0.0437, 0.25, 0.2072], ["Ni", "4c", 0.171, 0.25, 0.5604], ["Ge", "4c", 0.2124, 0.25, 0.8867]], "relaxed_in": "r²SCAN", "starting_structure": "a calculated one from the Materials Project"}, "ground_state": {"method": "r²SCAN", "program": "dft", "energy_above_hull_meV_per_atom": 3, "magnetic_order": "none"}, "notes_on_the_results": {"notes": ["The zone's boundary is listed only where a wave doubles the cell. The softest mode there has 62% of its kinetic energy on Ni and 38% on Ge, and moves the atoms mostly along a.", "The spectrum has no gap wider than 6 cm⁻¹."]}, "run_times": {"this_property": ["r²SCAN single point, 69 runs: from 16 s (12 atoms, 720 k-points) to 6.1 min (48 atoms, 180 k-points) on 16 vCPUs, summing to 3.0 h.", "phonopy, phonon spectrum and thermal properties from given force constants (12 atoms): 3 s on 4 vCPUs (AMD EPYC).", "phonopy, phonon density of states from given force constants (12 atoms): 2 s on 4 vCPUs (AMD EPYC).", "phonopy, phonon dispersion from given force constants (12 atoms): 2 s on 4 vCPUs (AMD EPYC).", "Together these used 47 vCPU-hours."]}}